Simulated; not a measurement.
{"formula": "CaCu3(P2O7)2", "space_group": "P2_1/c", "property": "effective masses", "method": {"name": "r²SCAN without spin–orbit coupling or phonons, as the bare bands' conductivity masses, averaged over each edge's carriers at 300 K", "program": "The DFT code and BoltzTraP2 26.3.1"}, "notes": ["A carrier's mass is the harmonic mean over directions.", "The distance to the next band is the least at one k-point, among the states within 0.1 eV of the edge.", "The moments are held in their order, which a real crystal may have lost at 300 K. Another order, even of nearly the same energy, can halve or double a heavy mass.", "Values are capped at 50 mₑ. A heavier mass is only rough, and the interpolation's noise can make it far too light.", "Coordinates of k are in the reciprocal axes of the conventional cell.", "The remaining notes are on the crystal's structure and ground state.", "r²SCAN can choose the wrong magnetic order, or give one to a crystal that really has none."], "caution": "Some of these results are doubtful; see the notes after them.", "values": {"electron_mass_mₑ": "over 50", "electron_masses_by_direction_mₑ": {"along b": "over 50", "at 3° from a": "over 50", "at 3° from the normal to the ab plane": "over 50"}, "electron_density_of_states_mass_mₑ": 16, "effective_density_of_conduction_states_at_300_K_per_cm3": 1.6e+21, "conduction_bottom_at": "zone-boundary point k = (0, 0, 0.5)", "distance_to_the_next_conduction_band_of_its_spin_eV": 0.26, "hole_mass_mₑ": 8.5, "hole_masses_by_direction_mₑ": {"at 10° from [101]": 3.5, "at 5° from [10−1]": 19, "along b": "over 50"}, "hole_density_of_states_mass_mₑ": 8.0, "effective_density_of_valence_states_at_300_K_per_cm3": 5.6e+20, "valence_top_at": "Γ", "distance_to_the_next_valence_band_of_its_spin_eV": 0.01}, "structure": {"cell": {"a": 7.25, "b": 7.702, "c": 9.383, "beta": 109.84}, "sites": [["Ca", "2a", 0, 0, 0], ["Cu", "2b", 0.5, 0, 0], ["Cu", "4e", 0.3111, 0.1305, 0.4791], ["P", "4e", 0.0943, 0.0488, 0.6987], ["P", "4e", 0.3956, 0.7134, 0.1966], ["O", "4e", 0.1174, 0.5081, 0.8211], ["O", "4e", 0.1277, 0.1812, 0.5891], ["O", "4e", 0.1827, 0.6334, 0.1688], ["O", "4e", 0.2007, 0.0969, 0.8638], ["O", "4e", 0.3481, 0.6126, 0.6146], ["O", "4e", 0.4882, 0.72, 0.3699], ["O", "4e", 0.5004, 0.5918, 0.1236]], "relaxed_in": "r²SCAN", "starting_structure": "a calculated one from the Materials Project"}, "ground_state": {"method": "r²SCAN", "program": "dft", "energy_above_hull_meV_per_atom": 30, "magnetic_order": "antiferromagnetic", "kind_of_order_is_decided_in_this_method": false}, "notes_on_the_results": {"notes": ["Electrons, whose edge lies at the zone-boundary point k = (0, 0, 0.5): 55 mₑ along b, 70 at 3° from a and 110 at 3° from the normal to the ab plane, with a harmonic mean of 72. Their density-of-states mass, with all bands and valleys, is 15.7 mₑ. At the edge's own wavevector, the next band of its spin lies 0.36 eV higher. Among the states within 0.1 eV of the edge, that vertical distance falls to about 0.26 eV.", "Holes, whose edge lies at Γ: 3.49 mₑ at 10° from [101], 18.7 at 5° from [10−1] and 81 along b, with a harmonic mean of 8.52. Their density-of-states mass, with all bands and valleys, is 7.96 mₑ. At the edge's own wavevector, the next band of its spin lies 0.17 eV lower. Among the states within 0.1 eV of the edge, that vertical distance falls to about 0.01 eV.", "The gap of these bands, 0.99 eV, is well under HSE06's, 3.91, but HSE06 can overstate the gaps of such compounds, so either may be the nearer.", "The remaining notes are on the crystal's structure and ground state.", "The magnetic order is undecided, since the lowest states are too close to rank with confidence.", "The gap depends on the order: in r²SCAN and on the same k-points, another state, with a net moment of 1.0 μB per formula unit, has a gap that is 0.11 eV narrower.", "Without a U, the gap in r²SCAN of a compound with moments on an open d shell can be several times too narrow."], "on_the_method": {"known_error": "We have no test on magnets or on bands as narrow as its electrons' and holes', whose masses depend strongly on the functional, and whose real carriers often hop as small polarons."}}, "run_times": {"this_property": ["r²SCAN single point with band energies, 7 runs (44 atoms, 80 k-points, spin-polarised): from 64 s (bands at 8 k-points) to 4.6 min (bands at 300 k-points) on 16 vCPUs (AMD EPYC), summing to 18 min.", "BoltzTraP2, band interpolation and Boltzmann transport (44 atoms, 12 bands, 329 irreducible k-points): 7 s on 4 vCPUs (AMD EPYC).", "Together these used 4.9 vCPU-hours."]}}